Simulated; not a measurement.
{"film": "amorphous In–Ga oxide (In:Ga = 1:1)", "defect": "an oxygen vacancy", "method": "Plane-wave PAW DFT in VASP 6.6.1, with the potentials In_d, Ga_d_GW, Zn, O and H, at 450 eV, in a periodic amorphous cell of about 72 metal atoms, made self-consistent at the one k-point (¼, ¼, ¼). Each run begins with a rough one in PBEsol, which in a charged cell gives a BRMIX warning, as it starts from neutral atoms. Every run is a single point at a structure that r²SCAN relaxed in our DFT code, in a cell that a learned potential had quenched. A defect's structure is a minimum from a search about one site. It needn't be the lowest there, nor its charge the stable one. The cell has one defect for about 100 O, and a uniform background cancels any charge. Its O are matched to the perfect film's by the least movement, which also names any vacant site, and a distance from the defect is from the nearest of that site and its H. r²SCAN and LAK are meta-GGAs, and HSE06 is a screened hybrid. A shift is a core electron's binding energy, as XPS sees it, less its element's mean in the perfect cell. An initial-state shift has no hole, and is that of the depth of r²SCAN's 1s level, for the metals too. A shift with the hole comes from the cost in total energy of taking an electron from one atom's O 1s, In 3d, Ga 2p or Zn 2p shell and out of the cell, while the valence electrons relax, without spin, and the atoms and the other core electrons are held. That cost less the 1s level's depth is set against its mean over eight O, or two atoms of that metal, drawn at random from the perfect cell, and the difference is added to the initial-state shift. A defect's cell is aligned with the perfect one on the levels of the half of the atoms that lie furthest from the defect. The atoms described are any hydroxyl's O, the nearest metal to any H on metal and, where electrons are trapped, the nearby metal or pair of metals whose spheres gain most s electrons in r²SCAN. Beside an H, those must also match the metals that hold the electrons in our DFT code. If that leaves no O or no metal, the most changed one is added, which is that within 4 Å whose 1s level the defect moves most, up or down. In, Ga and Zn count as bonded to O within 2.65, 2.35 and 2.5 Å, and to H within 2.45, 2.2 and 2.25, and H to O within 1.3.", "film's_making": "The film is modelled by 8 cubic, periodic and stoichiometric cells of 180 atoms, with no surface and no hydrogen of their own. A learned potential cooled each from a melt, at 10 K/ps from 1,900 to 700 K, at no pressure. r²SCAN relaxed the cells to zero pressure, though a cube keeps a shear stress of about 1 GPa, and aged them: it put a vacancy (neutral, and +2) or a proton at each O, or a hydride beside each metal atom, relaxed, undid that and relaxed again, and kept any form that was over 0.04 eV lower with no O–O or metal–metal bond. A wider search can still find lower ones. A sputtered or ALD film isn't made so, and its structure may differ.", "known_errors": "An initial-state shift can have the wrong sign beside a defect: in our first 450 or so defects, r²SCAN's hole added 0.4 to 1.0 eV at a hydroxyl, and took 0.3 to 1.0 eV from a metal with trapped electrons, 0.2 ± 0.1 from a hydride's metal and 0.1 ± 0.2 from an O beside a vacancy. Beside a charged defect that was alone, with no free carriers, the shifts would be roughly 0.2 eV higher for each positive charge and lower for each negative one, which can be 100% of them, and that isn't added. The few drawn atoms leave the zero of the shifts with a hole unsure by about 0.04 eV, or 8% of a shift of 0.5 eV. In five defects' cells, a cutoff of 600 eV or four k-points moved r²SCAN's shifts by at most 0.01 eV, or 2% of their mean size. Between gases, such shifts were within about 5% of those of PySCF with all electrons, though each metal had only two or three gases. No larger cell was tried, and no second code has repeated a film.", "lab_check": "Against hydroxyls' measured O 1s shifts in eight crystalline hydroxides and oxyhydroxides, r²SCAN's were 14% (0.16 eV) off on average, mostly too small, which passes our bar of 25%. LAK's and HSE06's were 12% off. In amorphous InGaZnO₄, ZnGa₂O₄ and ZnAl₂O₄, seven separations of O 1s from a metal's line, less the same in that metal's own oxide, were 92% (0.23 eV) off in r²SCAN, which misses that bar, though the sources themselves scatter by 0.1 to 0.3 eV. The shifts of metal–metal bonds in GaSe and InSe had the right sign and were 33% too small, but are too few for a test. No shift at a vacancy or a hydride was checked.", "series": "XPS shifts: oxygen vacancies in amorphous In–Ga oxide (In:Ga = 1:1)", "cell": {"name": "cell 7, site 74", "atoms_with_no_defect": "In36 Ga36 O108", "side_Å": 13.26, "film's_density_g/cm³": 6.02}, "charge": "+2", "metals_about_the_vacant_site_in_the_perfect_film": "In3Ga", "atoms_within_4_Å_of_the_defect_or_described_below,_by_their_numbers_in_this_cell,_xyz_in_Å": "the vacant site: 0.00 0.00 0.00; O 154: 1.16 -1.24 1.47; In 34: -0.73 2.26 -0.13; In 17: 0.24 -0.35 -2.50; O 172: -0.39 1.53 -2.04; Ga 69: 2.43 0.05 1.16; In 12: -1.83 -1.98 -0.07; O 117: 1.52 -1.68 -1.48; O 126: -1.45 -1.47 -2.03; O 116: -1.67 -1.30 1.99; O 145: 2.87 0.50 -0.51; O 77: -2.53 1.75 0.60; Ga 64: -0.04 -1.28 2.90; O 132: 1.30 2.90 -0.14; O 101: -0.32 2.63 2.10; O 177: 2.33 1.69 2.07; O 120: -0.26 -3.55 -0.18; O 106: -3.60 -0.77 -0.38; In 25: 1.41 -3.41 1.37", "about_this_form": ["This form is a minimum in r²SCAN, but not in HSE06. Relaxing it in HSE06 in our DFT code led to another structure, with a move of 0.6 Å and a formation energy about 0.1 eV lower. All values here, HSE06's included, are at r²SCAN's structure."], "atoms": [{"line": "O 1s of atom 172", "is": "the most changed O within 4 Å", "neighbours_(and_how_many_O_each_metal_has)": "In at 2.04 Å (5 O), In at 2.07 Å (5 O), In at 2.10 Å (5 O)", "from_the_defect_Å": 2.58, "in_the_perfect_film": "In at 2.03 Å (5 O), In at 2.04 Å (6 O), In at 2.10 Å (6 O)", "moved_from_there_Å": 0.23, "initial-state_shift_in_r²SCAN_eV": -0.07, "of_which_the_change_from_the_perfect_film_eV": 0.65, "shift_with_the_hole_eV": {"r²SCAN": -0.17, "LAK": -0.16, "HSE06": -0.15}}, {"line": "In 3d of atom 34", "is": "the most changed metal within 4 Å", "neighbours": "O at 2.01, 2.07, 2.13, 2.15 and 2.30 Å; nearest metal Ga at 3.03 Å", "from_the_defect_Å": 2.38, "in_the_perfect_film": "O at 2.05, 2.10, 2.14, 2.20, 2.25 and 2.43 Å; nearest metal Ga at 3.13 Å", "moved_from_there_Å": 0.27, "initial-state_shift_in_r²SCAN_eV": 0.25, "of_which_the_change_from_the_perfect_film_eV": 0.64, "shift_with_the_hole_eV": {"r²SCAN": 0.19, "LAK": 0.18, "HSE06": 0.21}}], "other_atoms_within_4_Å": {"columns": "the atom (and its neighbours), its distance from the defect in Å, its initial-state shift in r²SCAN, and the change in that from the perfect film, in eV", "rows": ["O 154 (InGa2) 2.24 0.59 0.15", "In 17 (5 O, was 6 O) 2.53 -0.33 0.18", "Ga 69 (4 O) 2.70 0.11 0.09", "In 12 (5 O, was 6 O) 2.70 0.34 0.38", "O 117 (In2Ga) 2.71 -0.66 -0.06", "O 126 (In3) 2.89 -0.51 0.39", "O 116 (InGa2) 2.91 0.93 0.28", "O 145 (In2Ga) 2.96 -0.21 -0.04", "O 77 (In3) 3.14 -0.38 0.27", "Ga 64 (4 O) 3.17 0.66 0.06", "O 132 (In3Ga) 3.18 -0.10 0.14", "O 101 (In2Ga2) 3.39 0.35 0.17", "O 177 (InGa2) 3.55 0.25 0.10", "O 120 (In2Ga2) 3.57 0.66 0.09", "O 106 (In2Ga) 3.70 -0.29 0.21", "In 25 (6 O) 3.93 0.31 0.08"]}, "initial-state_shifts_in_r²SCAN_of_the_cell's_107_O": {"mean_change_from_the_perfect_film_of_the_12_within_4_Å_eV": 0.2, "greatest_eV": {"here": 1.15, "at_the_same_sites_in_the_perfect_film": 1.08}, "number_over_+0.8_eV": {"here": 3, "at_the_same_sites_in_the_perfect_film": 2}}, "rough_addition_to_the_shifts_beside_the_defect_if_it_were_alone,_with_no_background_or_free_carriers,_as_a_point_charge_in_the_film's_calculated_static_permittivity_eV": 0.39, "mean_seconds_for_one_hole_on_16_vCPUs,_with_the_last_two_starting_from_r²SCAN's_orbitals": {"the start in PBEsol": 246, "r²SCAN": 404, "LAK": 550, "HSE06": 2247}, "run_times": ["r²SCAN ground state, with core levels and field gradients, in VASP, 2 runs (179 to 180 atoms): 663 to 664 s each on 16 vCPUs (AMD EPYC).", "single points with a core hole in r²SCAN, then LAK, then HSE06, in VASP, 2 runs (179 atoms): 2,976 to 3,921 s each on 16 vCPUs (AMD EPYC, Intel Xeon).", "LAK ground state, with core levels and field gradients, in VASP (179 atoms): 920 s on 16 vCPUs (AMD EPYC).", "HSE06 ground state, with core levels and field gradients, in VASP (179 atoms): 3,066 s on 16 vCPUs (AMD EPYC)."]}